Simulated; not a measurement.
{"film": "amorphous In–Ga–Zn oxide (In:Ga:Zn = 2:3:1)", "defect": "an oxygen vacancy", "method": "Plane-wave PAW DFT in VASP 6.6.1, with the potentials In_d, Ga_d_GW, Zn, O and H, at 450 eV, in a periodic amorphous cell of about 72 metal atoms, made self-consistent at the one k-point (¼, ¼, ¼). Each run begins with a rough one in PBEsol, which in a charged cell gives a BRMIX warning, as it starts from neutral atoms. Every run is a single point at a structure that r²SCAN relaxed in our DFT code, in a cell that a learned potential had quenched. A defect's structure is a minimum from a search about one site. It needn't be the lowest there, nor its charge the stable one. The cell has one defect for about 100 O, and a uniform background cancels any charge. Its O are matched to the perfect film's by the least movement, which also names any vacant site, and a distance from the defect is from the nearest of that site and its H. The O K edge is the absorption of X-rays by one O's 1s electron, in the dipole approximation, as the mean of three polarisations. The cell is made self-consistent, without spin, with a whole 1s electron or half of one taken from that O and from the cell, in the meta-GGA r²SCAN or LAK. With that density held, the empty levels are found at four special k-points. A line's energy is its level, plus the cost in total energy of the whole hole in the same functional, plus one constant for each method, which puts crystalline ZnO's highest peak at 537.6 eV, the median of seven published spectra, which span 1.1 eV. Lines are Gaussians, 1 eV wide at half height, and there are no vibrations or excitations of a second electron. Everything is for 528 to 548 eV. The edge is where the cross-section first reaches 0.25 Mb, the mean energy is weighted by it, and a peak is a maximum that stands out by 3% of the highest. An initial-state shift is the depth of r²SCAN's 1s level with no hole, less the mean in the perfect cell. For that, the levels of the half of the atoms that lie furthest from the defect are aligned with the perfect cell's. The O is the hydroxyl's, or at a vacancy the one within 4 Å whose level the vacancy changes most, up or down. It's compared with the O at the same site of the perfect film. A film's spectrum would be the mean over all its O. In, Ga and Zn count as bonded to O within 2.65, 2.35 and 2.5 Å, and to H within 2.45, 2.2 and 2.25, and H to O within 1.3.", "film's_making": "The film is modelled by 8 cubic, periodic and stoichiometric cells of 174 atoms, with no surface and no hydrogen of their own. A learned potential cooled each from a melt, at 10 K/ps from 1,900 to 700 K, at no pressure. r²SCAN relaxed the cells to zero pressure, though a cube keeps a shear stress of about 1 GPa, and aged them: it put a vacancy (neutral, and +2) or a proton at each O, or a hydride beside each metal atom, relaxed, undid that and relaxed again, and kept any form that was over 0.04 eV lower with no O–O or metal–metal bond. A wider search can still find lower ones. A sputtered or ALD film isn't made so, and its structure may differ.", "known_errors": "At three sites in r²SCAN with a whole hole, a 3×3×3 mesh in place of the four k-points changed the cross-section by 1% on average, and moved the edge and peaks by at most 0.1 eV, though a faint peak can come or go. No larger cell was tried, and no second code has repeated a spectrum.", "lab_check": "Six measured peaks of crystalline β-Ga₂O₃, In₂O₃ and Mg(OH)₂ were compared with our nearest ones. On the scale that we had fixed beforehand, from the highest peaks of ZnO and MgO, r²SCAN's with a whole hole were 1.0 eV off on average, or 30% of the peaks' spacing, which misses our bar of 15%. That matched different peaks of MgO, so after seeing the spectra we set the scale here on ZnO alone. On it the miss is 0.5 eV (15%) with a whole hole in either functional, which is no fresh test. Half a hole does as well on the oxides, but gives no separate first peak in the hydroxide. The heights weren't checked, and we found no measured spectrum of a film like these or of a defect.", "series": "O K edges: oxygen vacancies in amorphous In–Ga–Zn oxide (In:Ga:Zn = 2:3:1)", "cell": {"name": "cell 6, site 103", "atoms_with_no_defect": "In24 Ga36 Zn12 O102", "side_Å": 13.13, "film's_density_g/cm³": 5.81}, "charge": "0", "metals_about_the_vacant_site_in_the_perfect_film": "InGa2", "atoms_within_4_Å_of_the_defect_or_described_below,_by_their_numbers_in_this_cell,_xyz_in_Å": "the vacant site: 0.00 0.00 0.00; Ga 24: 0.10 1.42 0.81; In 1: -0.77 0.42 -1.51; Ga 49: 0.18 -2.18 -0.05; O 94: 0.04 -1.59 -1.82; O 105: -1.08 0.91 2.28; O 85: 1.95 -1.99 0.43; O 81: -1.06 -2.21 1.46; O 158: 1.62 1.43 1.91; Zn 66: -2.14 -0.68 1.89; In 8: 2.77 -0.30 1.44; O 138: 0.12 3.21 0.23; O 98: -2.22 2.02 -1.21; O 118: -3.32 0.02 0.50; O 126: -2.48 -0.59 -2.32; O 141: 1.40 -0.96 3.01; O 80: -0.10 1.59 -3.18; Zn 65: 0.58 0.76 3.66; O 101: 2.36 -0.12 -2.99; Ga 30: -3.61 -1.02 -1.00; O 152: -0.60 -3.81 -0.48", "about_this_form": ["The perfect film here is a lower form of the cell, to which the search for this defect led."], "O": "atom 81", "is": "the most changed O within 4 Å", "neighbours_(and_how_many_O_each_metal_has)": "Zn at 1.92 Å (4 O), Ga at 1.95 Å (4 O), In at 2.19 Å (5 O), In at 2.46 Å (6 O)", "from_the_defect_Å": 2.85, "in_the_perfect_film": "Zn at 1.90 Å (4 O), Ga at 2.06 Å (5 O), In at 2.15 Å (6 O), In at 2.33 Å (6 O)", "moved_from_there_Å": 0.17, "initial-state_shift_in_r²SCAN_eV": 0.76, "of_which_the_change_from_the_perfect_film_eV": 0.38, "absorption_in_the_perfect_film": {"cross-section_in_Mb_at_every_0.5_eV_from_528_eV": {"r²SCAN, whole hole": "0.00 0.00 0.00 0.00 0.00 0.00 0.01 0.05 0.20 0.46 0.82 1.16 1.18 1.00 0.89 0.83 0.79 0.76 0.73 0.73 0.78 0.78 0.71 0.59 0.49 0.42 0.36 0.32 0.30 0.34 0.37 0.36 0.31 0.25 0.21 0.20 0.25 0.27 0.27 0.28 0.30", "r²SCAN, half a hole": "0.00 0.00 0.00 0.00 0.00 0.01 0.04 0.12 0.25 0.43 0.73 1.05 1.16 1.09 0.96 0.94 0.95 0.92 0.87 0.94 1.02 1.05 0.96 0.82 0.69 0.56 0.45 0.39 0.41 0.47 0.47 0.41 0.33 0.26 0.23 0.27 0.30 0.30 0.31 0.31 0.31", "LAK, whole hole": "0.00 0.00 0.00 0.00 0.00 0.00 0.01 0.07 0.23 0.50 0.84 1.14 1.14 0.99 0.88 0.81 0.78 0.73 0.69 0.70 0.74 0.72 0.65 0.55 0.47 0.41 0.35 0.31 0.29 0.32 0.36 0.36 0.31 0.25 0.21 0.20 0.24 0.26 0.26 0.27 0.29"}, "peaks_in_eV_(and_Mb)": {"r²SCAN, whole hole": "533.7 (1.21), 538.2 (0.79), 543.1 (0.37)", "r²SCAN, half a hole": "534.0 (1.16), 538.4 (1.05), 542.8 (0.48)", "LAK, whole hole": "533.7 (1.18), 538.1 (0.74), 543.2 (0.37)"}, "edge_eV": {"r²SCAN, whole hole": 532.11, "r²SCAN, half a hole": 532.0, "LAK, whole hole": 532.04}, "mean_energy_eV": {"r²SCAN, whole hole": 538.0, "r²SCAN, half a hole": 538.21, "LAK, whole hole": 537.94}}, "absorption_with_the_defect": {"cross-section_in_Mb_at_every_0.5_eV_from_528_eV": {"r²SCAN, whole hole": "0.00 0.00 0.00 0.00 0.00 0.00 0.01 0.05 0.24 0.76 1.24 1.17 0.84 0.62 0.60 0.76 0.88 0.83 0.73 0.64 0.63 0.66 0.65 0.59 0.54 0.56 0.55 0.46 0.40 0.41 0.39 0.36 0.33 0.27 0.22 0.20 0.22 0.26 0.26 0.26 0.30", "r²SCAN, half a hole": "0.00 0.00 0.00 0.00 0.00 0.01 0.03 0.10 0.29 0.69 1.20 1.33 0.99 0.69 0.65 0.80 0.96 0.97 0.87 0.78 0.79 0.88 0.86 0.75 0.73 0.74 0.64 0.55 0.55 0.52 0.48 0.44 0.37 0.28 0.24 0.26 0.29 0.28 0.27 0.29 0.32", "LAK, whole hole": "0.00 0.00 0.00 0.00 0.00 0.00 0.01 0.06 0.30 0.86 1.23 1.08 0.77 0.60 0.61 0.74 0.85 0.81 0.71 0.62 0.59 0.62 0.61 0.55 0.52 0.54 0.54 0.45 0.39 0.40 0.39 0.36 0.32 0.26 0.21 0.20 0.22 0.25 0.24 0.25 0.28"}, "peaks_in_eV_(and_Mb)": {"r²SCAN, whole hole": "533.1 (1.27), 536.0 (0.89), 538.7 (0.67)", "r²SCAN, half a hole": "533.3 (1.36), 536.2 (0.98), 538.7 (0.89)", "LAK, whole hole": "533.0 (1.23), 536.1 (0.85), 540.7 (0.55)"}, "edge_eV": {"r²SCAN, whole hole": 532.02, "r²SCAN, half a hole": 531.92, "LAK, whole hole": 531.94}, "mean_energy_eV": {"r²SCAN, whole hole": 538.07, "r²SCAN, half a hole": 538.23, "LAK, whole hole": 538.02}}, "change_from_the_perfect_film_eV": {"edge": {"r²SCAN, whole hole": -0.09, "r²SCAN, half a hole": -0.08, "LAK, whole hole": -0.1}, "mean energy": {"r²SCAN, whole hole": 0.06, "r²SCAN, half a hole": 0.02, "LAK, whole hole": 0.08}}, "run_times": ["r²SCAN ground state, with core levels and field gradients, in VASP, 2 runs (173 to 174 atoms): 512 to 803 s each on 16 vCPUs (AMD EPYC, Intel Xeon).", "r²SCAN single point with a core hole, and its absorption at that density, in VASP, 2 runs (173 to 174 atoms): 3,004 to 3,250 s each on 16 vCPUs (AMD EPYC).", "r²SCAN single point with half a core hole, and its absorption at that density, in VASP, 2 runs (173 to 174 atoms): 2,169 to 3,362 s each on 16 vCPUs (AMD EPYC).", "LAK single point with a core hole, and its absorption at that density, in VASP, 2 runs (173 to 174 atoms): 2,360 to 2,936 s each on 16 vCPUs (AMD EPYC).", "LAK ground state, with core levels and field gradients, in VASP, 2 runs (173 to 174 atoms): 825 to 962 s each on 16 vCPUs (AMD EPYC)."]}